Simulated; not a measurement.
{"material": "amorphous N₂₉H₂₇C₂₃Si₂₁ at 2.923 g/cm³", "family": "covalent amorphous films", "design": {"base": "Si", "second": "N", "second_percent": 29, "third": "H", "third_percent": 27, "fourth": "C", "fourth_percent": 23, "packing": 105}, "nominal_atomic_percent": {"C": 23.0, "H": 27.0, "N": 29.0, "Si": 21.0}, "method": "One cell of this glass, which learned potentials quenched from the melt and DFT then relaxed. One cell's values scatter about the glass's. Springs hindered gas molecules from forming while it was hot, and where there is Si they also hinder any O from bonding to C or H. The density is an input. So fast a quench leaves far more dangling bonds than a real film has, and the composition may really crystallise or unmix. VASP then calculated the cells in r²SCAN+rVV10 at one k-point, without spin. A cell counts as relaxed if no force is over 0.15 eV/Å. A learned potential proposes how the ions follow a strain or a field, and directions in which it slides are pinned. That can leave one cell's modulus a fifth too high. The moduli are Voigt's averages, an upper bound. Neighbours are counted within 0.4 Å of the sum of their covalent radii but not across four-membered rings, and their means are over the atoms other than hydrogen. The mean bond length averages each kind of bond's median, and leaves out bonds to hydrogen. The formation energy is from the elements' crystals and molecules, whose runs had their own cutoff and k-meshes, with no correction. The electrons' responses are plain r²SCAN's. The spectrum is of independent electrons on a finer mesh, with the empty bands raised by HSE06's shift. The index is at 633 nm, from ε∞ in a finite field, with that spectrum's dispersion. A defect's absorption can pull a cell's index below √ε∞.", "check_against_measurements": {"summary": "Against measurements on deposited films, at their measured densities, this method's mean error, and its root-mean-square error in a change, were: Young's modulus 15% high and 31% (9 cases, and 4 with no value); index 31% high and 76% (10 cases, and 7 with no value); dielectric constant κ 4% low and 23% (13 cases, and 1 with no value). Over amorphous materials of all sorts, they were 1% high and 2% for 50 bond lengths, and 1% high and 13% for 53 coordination numbers. The index did no better than predicting no change. No formation energy or thermal conductivity was compared.", "properties": {"Young's modulus": {"bar": "missed, with an error in a change of 31%, against a bar of 22% and 143% for predicting no change", "least_change_taken_as_resolved": "37%"}, "dielectric constant κ": {"bar": "missed, with an error in a change of 23%, against a bar of 15% and 40% for predicting no change", "least_change_taken_as_resolved": "27%"}, "mean bond length": {"bar": "missed, with an error in a change of 2.7% among films, against a bar of 2% and 22% for predicting no change", "least_change_taken_as_resolved": "4%"}, "mean coordination number": {"bar": "missed, with an error in a change of 13% (15% among films), against a bar of 10% and 69% for predicting no change", "least_change_taken_as_resolved": "17%"}}, "failed": {"refractive index": "an error in a change of 76%, against a bar of 3.5% and 18% for predicting no change"}}, "atoms_in_the_cell": {"C": 28, "H": 33, "N": 35, "Si": 25}, "density_g_per_cm3": 2.923, "youngs_modulus_gpa": 267.129, "mean_coordination": 3.511, "mean_bond_length_angstrom": 1.662, "formation_energy_ev_per_atom": -0.379, "pressure_gpa": 20.294, "bulk_modulus_gpa": 222.041, "shear_modulus_gpa": 102.782, "failures": [], "structure_from_the_learned_potential": {"cubic_cell_side_angstrom": 9.609, "positions_angstrom": {"C": [[1.373, 2.992, 4.012], [0.976, 2.881, 1.469], [0.88, 5.303, 4.864], [3.153, 4.429, 2.379], [0.916, 3.721, 2.706], [6.24, 5.565, 7.893], [8.745, 2.869, 8.206], [6.275, 1.443, 0.032], [1.117, 1.53, 4.335], [1.058, 3.84, 5.208], [1.163, 6.23, 6.006], [0.723, 8.039, 4.403], [8.603, 6.621, 5.477], [6.662, 2.649, 0.344], [8.59, 9.571, 4.523], [9.381, 1.219, 4.86], [0.816, 4.381, 8.059], [8.875, 2.095, 5.722], [0.248, 7.366, 5.692], [7.773, 3.395, 3.799], [1.961, 4.838, 2.75], [1.645, 5.88, 3.72], [1.783, 7.251, 3.684], [9.526, 1.827, 1.398], [8.298, 4.206, 4.958], [9.337, 3.482, 5.866], [8.976, 5.479, 4.591], [9.17, 4.0, 7.34]], "H": [[1.86, 3.707, 5.915], [1.937, 2.395, 1.428], [0.132, 8.039, 6.526], [7.822, 7.22, 5.086], [8.467, 2.694, 3.367], [2.455, 3.004, 3.913], [7.775, 2.503, 7.919], [8.695, 3.165, 9.23], [0.701, 0.094, 6.464], [8.5, 9.072, 5.511], [0.941, 3.527, 0.599], [9.545, 1.133, 2.222], [8.453, 4.804, 7.359], [0.72, 5.845, 6.906], [6.59, 3.457, 9.257], [7.035, 4.843, 7.947], [7.883, 1.955, 6.105], [8.351, 4.165, 1.075], [7.449, 4.407, 5.588], [6.905, 2.822, 4.08], [9.544, 4.157, 2.803], [8.755, 0.897, 7.671], [8.263, 6.275, 6.439], [8.533, 2.227, 1.36], [0.075, 1.241, 0.503], [1.218, 8.941, 4.704], [7.011, 2.828, 1.334], [7.455, 4.075, 3.022], [2.228, 0.042, 2.764], [1.248, 0.988, 3.417], [8.803, 5.712, 3.552], [5.359, 5.088, 8.308], [9.552, 2.141, 8.151]], "N": [[1.993, 9.594, 1.788], [2.999, 0.46, 8.865], [1.691, 9.582, 6.612], [7.171, 6.611, 2.64], [4.673, 2.673, 4.112], [6.101, 0.642, 2.963], [7.996, 5.007, 0.655], [7.81, 8.986, 1.141], [5.404, 5.262, 4.307], [3.571, 5.065, 9.397], [5.511, 4.289, 1.734], [0.752, 8.731, 9.24], [3.725, 1.662, 6.444], [3.529, 0.153, 4.118], [8.172, 7.201, 8.805], [5.917, 3.383, 6.484], [2.722, 7.302, 7.965], [4.472, 7.261, 2.913], [5.682, 6.77, 0.534], [8.2, 0.077, 7.833], [9.187, 8.593, 3.631], [3.85, 7.529, 5.59], [0.06, 7.059, 1.514], [4.723, 9.111, 1.007], [0.858, 5.464, 8.987], [5.88, 8.296, 7.632], [3.635, 4.936, 6.566], [6.067, 6.031, 6.546], [5.742, 1.166, 8.388], [6.199, 0.783, 5.78], [1.77, 3.599, 7.834], [6.226, 8.039, 4.752], [4.086, 2.895, 8.925], [2.696, 7.204, 0.952], [3.923, 1.923, 1.677]], "Si": [[2.877, 6.486, 6.481], [4.089, 1.473, 8.098], [3.369, 4.092, 8.032], [2.565, 0.876, 5.462], [5.19, 2.189, 5.697], [9.109, 6.149, 0.14], [6.743, 0.007, 4.393], [6.555, 5.569, 1.375], [3.358, 0.526, 0.899], [5.456, 7.559, 6.186], [5.883, 6.777, 3.69], [8.379, 7.811, 2.311], [6.579, 0.193, 7.347], [4.735, 4.181, 3.249], [2.046, 8.89, 8.122], [2.441, 6.221, 9.254], [4.493, 1.297, 3.153], [4.035, 3.675, 0.862], [6.289, 0.16, 1.32], [8.67, 8.77, 9.182], [1.348, 8.162, 1.191], [6.479, 7.1, 8.702], [5.239, 4.754, 5.926], [3.441, 8.018, 4.0], [4.354, 7.505, 1.262]]}}, "structure_relaxed_by_dft": {"cubic_cell_side_angstrom": 9.609, "positions_angstrom": {"C": [[1.378, 2.938, 3.941], [0.881, 2.835, 1.347], [0.971, 5.28, 4.832], [2.983, 4.968, 3.128], [0.874, 3.639, 2.622], [6.253, 5.537, 7.979], [8.634, 2.929, 8.169], [6.301, 1.466, 0.058], [1.116, 1.501, 4.309], [1.123, 3.811, 5.159], [1.219, 6.219, 5.988], [0.753, 8.053, 4.33], [8.67, 6.612, 5.377], [6.605, 2.701, 0.385], [8.604, 9.563, 4.519], [9.39, 1.204, 4.868], [0.781, 4.368, 8.064], [8.908, 2.094, 5.731], [0.311, 7.351, 5.637], [7.779, 3.385, 3.776], [1.804, 4.773, 2.612], [1.843, 5.85, 3.665], [1.851, 7.275, 3.703], [9.447, 1.765, 1.336], [8.359, 4.213, 4.896], [9.375, 3.491, 5.831], [9.086, 5.468, 4.506], [9.155, 4.038, 7.304]], "H": [[1.947, 3.639, 5.836], [1.857, 2.412, 1.189], [0.19, 8.052, 6.449], [7.915, 7.22, 4.943], [8.423, 2.63, 3.35], [2.449, 2.954, 3.779], [7.663, 2.588, 7.835], [8.557, 3.256, 9.188], [0.73, 0.125, 6.503], [8.508, 9.039, 5.49], [0.728, 3.52, 0.525], [9.51, 1.075, 2.166], [8.468, 4.873, 7.284], [0.739, 5.82, 6.869], [6.55, 3.511, 9.293], [7.049, 4.82, 8.065], [7.905, 1.992, 6.096], [8.296, 4.185, 1.177], [7.518, 4.47, 5.519], [6.902, 2.859, 4.124], [9.488, 4.044, 2.732], [8.799, 0.882, 7.608], [8.268, 6.289, 6.327], [8.45, 2.168, 1.326], [9.574, 1.193, 0.422], [1.222, 8.97, 4.639], [6.93, 2.886, 1.39], [7.445, 4.055, 2.992], [2.266, 0.002, 2.766], [1.235, 0.926, 3.409], [8.964, 5.698, 3.456], [5.354, 5.046, 8.35], [9.418, 2.173, 8.162]], "N": [[1.964, 0.0, 1.798], [3.007, 0.464, 8.86], [1.721, 9.533, 6.605], [7.16, 6.612, 2.658], [4.631, 2.696, 4.133], [6.112, 0.697, 2.978], [7.931, 5.004, 0.712], [7.784, 8.963, 1.129], [5.471, 5.263, 4.384], [3.408, 4.874, 9.604], [5.337, 4.358, 1.821], [0.757, 8.721, 9.222], [3.757, 1.61, 6.42], [3.55, 0.177, 4.097], [8.163, 7.191, 8.824], [5.975, 3.371, 6.483], [2.752, 7.242, 8.073], [4.514, 7.286, 2.971], [5.612, 6.793, 0.555], [8.251, 0.054, 7.791], [9.198, 8.608, 3.593], [3.876, 7.538, 5.667], [0.057, 7.057, 1.52], [4.688, 9.195, 1.101], [0.825, 5.45, 9.011], [5.895, 8.308, 7.674], [3.679, 4.943, 6.675], [6.132, 6.027, 6.621], [5.798, 1.145, 8.403], [6.23, 0.792, 5.784], [1.722, 3.553, 7.85], [6.257, 8.045, 4.801], [4.174, 2.866, 8.794], [2.68, 7.207, 1.048], [3.838, 2.04, 1.68]], "Si": [[2.911, 6.478, 6.557], [4.146, 1.405, 8.053], [3.296, 4.046, 8.073], [2.568, 0.866, 5.451], [5.22, 2.192, 5.705], [9.074, 6.123, 0.163], [6.764, 0.018, 4.398], [6.482, 5.598, 1.417], [3.311, 0.581, 0.9], [5.505, 7.547, 6.237], [5.917, 6.773, 3.755], [8.364, 7.804, 2.311], [6.622, 0.194, 7.344], [4.657, 4.237, 3.379], [2.069, 8.861, 8.13], [2.416, 6.156, 9.382], [4.493, 1.337, 3.15], [4.248, 3.514, 0.728], [6.304, 0.191, 1.345], [8.674, 8.768, 9.164], [1.315, 8.188, 1.167], [6.467, 7.101, 8.742], [5.288, 4.757, 6.007], [3.515, 8.057, 4.079], [4.343, 7.569, 1.331]]}}, "run_times": ["melt and quenches on learned NEPs in LAMMPS, and an anneal on PET-MAD-S 1.6, 6 runs (121 to 122 atoms): 5,522 to 7,152 s each on 4 vCPUs (AMD EPYC, Intel Xeon).", "r²SCAN+rVV10 relaxation in VASP, 6 runs (121 to 122 atoms): 237 to 1,025 s each on 16 vCPUs (AMD EPYC, Intel Xeon).", "r²SCAN response to a field in VASP, 4 runs (121 to 122 atoms): 330 to 872 s each on 16 vCPUs (AMD EPYC, Intel Xeon).", "r²SCAN+rVV10 force constants in VASP, 4 runs (121 to 122 atoms): 403 to 1,069 s each on 16 vCPUs (AMD EPYC, Intel Xeon).", "r²SCAN+rVV10 elastic constants in VASP, 6 runs (121 to 122 atoms): 514 to 861 s each on 16 vCPUs (AMD EPYC, Intel Xeon).", "HSE06 levels in VASP, 4 runs (121 to 122 atoms): 68 to 99 s each on 16 vCPUs (AMD EPYC, Intel Xeon).", "r²SCAN optical spectrum in VASP, 4 runs (121 to 122 atoms): 253 to 351 s each on 16 vCPUs (AMD EPYC, Intel Xeon)."]}